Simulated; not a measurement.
{"step": "CH2CH* → CH2* + CH*", "face": "Ir(211)", "about": "Part of a network of reactions for the thermal atomic layer deposition of Ir on itself. The slab was cut from the crystal at rev-vdW-DF2's lattice (a = 3.859 Å), and is 8.5 Å thick, with its lowest 50% of atoms held. It has (111) terraces three atoms wide, between (100) steps. In rev-vdW-DF2's tests of this slab with Cl, CO and an adatom, a finer k-mesh than the energies' moved an energy of adsorption by up to 0.008 eV (0.4%), a wider cell (where the site was the same) by 0.009 eV (0.5%), and more held layers by 0.02 eV (1.2%), where the percentages are of those energies' mean size.", "method": "Plane-wave PAW DFT in our DFT code. rev-vdW-DF2 made the structures and vibrations, from starts that learned potentials proposed, and r²SCAN+rVV10, optB88-vdW and RPBE are single points on those structures. optB88-vdW is close kin to rev-vdW-DF2, so their agreement shows little, and RPBE has no dispersion, so it binds large fragments too weakly. A star marks what is adsorbed. Each fragment is alone in its cell on a clean face, where a film that grows is crowded and rough. Energies are electronic, with no zero-point energy unless they say so. The slab is Ir72, with its lowest 36 atoms held, in a cell of 1.09 nm² by 25 Å, with a dipole correction. Its k-mesh is 2×2 shifted for structures and 3×3 shifted for energies, which are extrapolated from a Gaussian smearing of 0.2 eV. Each energy had a search for lower electronic states. rev-vdW-DF2's also tested for a magnet, and the other methods have spin only where it found one. Wavenumbers are with the slab held still, so by the reduced mass the stretch of a bond to one of its atoms is too low, by up to about half where that atom is much the lighter. Reactants and products are each at their lowest found, and apart, from runs that aren't among those timed here. Atoms count as bonded within 1.22 times the sum of their covalent radii plus 0.1 Å, and hollows of different stacking aren't told apart.", "search": "The learned potential PET-MAD began 18 scans and 40 guesses with the bonds half made, and refined the lowest, which it also tried at 24 other places. Another learned potential climbed from 32 copies of the lowest tops. DFT tried 4 of the lowest paths, and a lower one may exist. Moves between sites and conformers are taken to be faster than the step. One calculator jumped between all these structures, which is the likely cause of any warning on its trajectory's energy.", "known_errors": ["Against 15 barriers of small molecules on Ru, Rh, Ir and NiAl, derived from measurements (three are those of functionals that match molecular beams, one of them RPBE), the mean absolute error was 0.41 eV (46% of the mean size) in rev-vdW-DF2, 0.50 (55%) in r²SCAN+rVV10, 0.35 (39%) in optB88-vdW and 0.16 (18%) in RPBE. On average rev-vdW-DF2 put the 7 from the gas 0.56 eV (77%) too low, the 5 splittings on the surface 0.29 eV (31%) too low and the 3 recombinations 0.28 eV (22%) too high. In rev-vdW-DF2, 29 differences between them of over 0.2 eV (0.87 on average) were 58% off, and 86% had the right sign. So rev-vdW-DF2 missed our pass mark (0.2 eV and 25%, with differences under 50% off and 85% right in sign). RPBE met it. Trends between faces are barely tested. No measured case had a halogen, a precursor or a large ligand, or was on Mo or a silicide.", "A random 162 steps were searched again on PET-MAD alone, about three times as hard and from another seed. In rev-vdW-DF2 its top was over 0.1 eV lower (about 14% of a typical barrier) in 24, and that much higher in 11. Only 10 of the lower ones were converged saddles that lead to the products, and those were at most 0.5 eV lower.", "As a test of the program alone, VASP made r²SCAN+rVV10 single points on the same structures for 1099 steps of smaller fragments without spin. Its barriers differed from our DFT code's by a mean 0.004 eV (0.6% of their mean size), and by at most 0.03."], "outcome": "The top is a saddle that was converged on DFT's forces, with a negative curvature along its mode. DFT relaxations from its two sides gave the structures before and after it. Those could stop at 0.05 eV/Å, so either may be a shelf and no true minimum.", "top_above_the_reactants_eV": {"rev-vdW-DF2": 1.23, "r²SCAN+rVV10": 1.18, "optB88-vdW": 1.32, "RPBE": 1.44, "range": "0.26 eV, 20% of their mean size (0.14 eV without RPBE)"}, "reaction_energy_eV": {"rev-vdW-DF2": -0.21, "r²SCAN+rVV10": -0.26, "optB88-vdW": -0.16, "RPBE": -0.15, "range": "0.11 eV, 56% of their mean size (0.10 eV without RPBE)", "signs": "agree"}, "rates": {"about": "By transition-state theory, at kT/h over the highest in free energy of the top and the two sides, with no tunnelling, diffusion or count of equivalent paths. Where two fragments meet, a constant is per site, and is to be multiplied by both coverages. The adsorbate's atoms vibrate harmonically on a rigid slab, with imaginary modes and those under 50 cm⁻¹ raised to that, which understates the entropy of what is loosely bound.", "°C": [200, 300, 400], "forward": {"rev-vdW-DF2_zero_point_change_to_the_top_eV": -0.09, "rev-vdW-DF2_prefactor_over_the_top_at_300_°C_per_s": "3.1e+12", "log10_rate_constant_per_s": {"rev-vdW-DF2": [0.3, 2.5, 4.0], "r²SCAN+rVV10": [0.8, 2.9, 4.4], "optB88-vdW": [-0.6, 1.7, 3.3], "RPBE": [-1.9, 0.6, 2.4], "range": [2.7, 2.3, 2.0], "range_without_RPBE": [1.4, 1.2, 1.1]}}, "backward": {"rev-vdW-DF2_zero_point_change_to_the_top_eV": 0.01, "rev-vdW-DF2_prefactor_over_the_top_at_300_°C_per_s": "3.5e+12", "log10_rate_constant_per_s": {"rev-vdW-DF2": [-2.9, -0.2, 1.7], "r²SCAN+rVV10": [-2.9, -0.2, 1.7], "optB88-vdW": [-3.3, -0.5, 1.4], "RPBE": [-4.5, -1.5, 0.6], "range": [1.6, 1.3, 1.1], "range_without_RPBE": [0.4, 0.3, 0.3]}}}, "in_rev-vdW-DF2": {"apart": {"CH2CH*": "C to 2 Ir; C to 1 Ir", "CH2*": "C to 2 Ir", "CH*": "C to 3 Ir"}, "along_the_path": {"before": {"eV_against_the_top_on_the_structures_mesh": -0.74, "parting_C1–C3_Å": 1.45, "bonded": "C to 2 Ir (×2)"}, "top": {"eV_against_the_top_on_the_structures_mesh": 0.0, "parting_C1–C3_Å": 1.98, "bonded": "C to 2 Ir (×2)"}, "after": {"eV_against_the_top_on_the_structures_mesh": -1.29, "parting_C1–C3_Å": 3.31, "bonded": "C to 4 Ir; C to 2 Ir"}}, "at_the_top": {"bonds_to_the_slab_Å": {"C1–Ir(s)": [1.95, 1.95], "C3–Ir(s)": [2.06, 2.21]}, "own_bonds_Å": {"C1–H2": 1.1, "C3–H4": 1.1, "C3–H5": 1.11}, "bader_charge_e": -0.33, "bader_charges_e": {"C1": -0.26, "H2": 0.1, "C3": -0.32, "H4": 0.06, "H5": 0.09}, "work_function_eV": {"clean": 5.53, "with_it": 5.1}, "d_band_centre_of_the_bonded_atoms_when_clean_eV": -2.01, "largest_move_of_a_slab_atom_Å": 0.24, "wavenumbers_cm-1": "385i 239 282 447 528 615 680 773 804 865 941 1286 2898 3006 3044", "structure_Å": "C1 0.00 0.00 0.73; H2 -0.01 0.65 1.61; C3 0.70 -1.72 1.40; H4 0.34 -1.94 2.41; H5 1.60 -1.06 1.42; Ir(s) 0.50 0.35 -1.12; Ir(s) -1.06 -1.51 0.08; Ir(s) 1.11 -3.22 0.05"}}, "run_times": ["a search for a fragment's poses with the learned potential PET-MAD (77 atoms): 294 s on 16 vCPUs (Intel Xeon).", "a search for a step's saddles with the learned potential PET-MAD (77 atoms): 479 s on 16 vCPUs (Intel Xeon).", "rev-vdW-DF2 search for a saddle and its ends in our DFT code, with the learned potential PET-MAD choosing the steps, 2 runs (77 atoms): 738 to 770 s each on 16 vCPUs (AMD EPYC).", "rev-vdW-DF2 relaxation of a slab in our DFT code (72 atoms): 37 s on 16 vCPUs (AMD EPYC).", "rev-vdW-DF2 single point on a slab in our DFT code, with a search for lower electronic states, 3 runs (72 to 77 atoms): 23 to 495 s each on 16 vCPUs (AMD EPYC, Intel Xeon).", "r²SCAN+rVV10 single point on a slab in our DFT code, with a search for lower electronic states, 2 runs (72 to 77 atoms): 120 to 268 s each on 16 vCPUs (AMD EPYC, Intel Xeon).", "optB88-vdW single point on a slab in our DFT code, with a search for lower electronic states, 2 runs (72 to 77 atoms): 48 to 80 s each on 16 vCPUs (AMD EPYC).", "RPBE single point on a slab in our DFT code, with a search for lower electronic states, 2 runs (72 to 77 atoms): 37 to 108 s each on 16 vCPUs (AMD EPYC, Intel Xeon).", "searches for saddles and their ends with a learned potential, and not DFT (77 atoms): 9 s on one shared H100.", "rev-vdW-DF2 force constants of an adsorbate by finite differences in our DFT code (77 atoms): 448 s on 16 vCPUs (AMD EPYC)."]}